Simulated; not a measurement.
{"material": "amorphous SiO₂/largely crystalline HfO₂ with an oxide layer of Ti, at 3.6×10¹⁴ cations/cm²", "family": "thinner and thicker dipole layers between amorphous silica and largely crystalline hafnia", "design": {"dopant": "Ti", "codopant": null, "share": 50, "cations": 4}, "added_cations_1e14_per_cm2": {"Ti": 3.63}, "method": "Learned potentials made this structure. NEP89 quenched the two films, and PET-MAD relaxed them, and then, with every mass set to 25 u, melted the middle of the stack at 5000 K, held it at 3200 K for 4.5 ps, cooled it to 1400 K in 9 ps and then to 100 K, and relaxed it. r²SCAN at 500 eV (PAW, Γ point, dipole correction) then relaxed it for up to 12 steps, towards 0.12 eV/Å. Atoms tagged 0 stayed where the potentials put them, and those tagged 2 moved as one body. The undoped stacks' and crystalline oxides' values were calculated beforehand in the DFT code, with the same PAW files. A threshold shift is the vacuum step of a blank, which is the same stack with a layer of HfO₂, less this stack's. The blank's layer has as many cations as this one. What HSE06 adds to the blank is taken from a blank with eight. No cell was tested for whether bonds still join the silica to the hafnia.", "check_against_measurements": "At this dose the method failed its check. With La, Al and Y, mean shifts from the blank were 0.165 V off, where predicting no shift gives 0.166, though the three came out in the measured order. From the stack with no layer, which wasn't the check's zero, they were 0.05 V off. The measured values were interpolated or scaled from other doses, and the other elements and quantities are unchecked at this one. Measured with Ti alone, in other stacks: about +0.25 V for 1 nm of its oxide (Maeng et al., Applied Physics Letters 96, 082905, 2010).", "limits": "There is no silicon channel, gate metal or fixed charge, and the layer was put at the interface by hand. The potentials have no explicit long-range electrostatics. PET-MAD's energies favour large dipoles more than r²SCAN's do, so it probably exaggerates differences between layers. The slab's free faces can set its gap. The melt's height is fixed by an assumed volume for each oxide, which the added thickness mostly repeats.", "note": "This is one small glass. Its step scatters from glass to glass by 0.6 to 1.2 V, depending on the layer, so only the mean of many is a prediction. A state's shares are as the DFT code divides it among the atoms, and another division would give other shares.", "zero_of_the_shifts": "The blank only adds HfO₂ to HfO₂, which should shift nothing, yet its vacuum step lies 0.21 ± 0.05 V from that of the stack with no layer, for an unknown cause. So the zero of these shifts is unsure by about that much, and those from the blank were mostly more negative than the measured ones. This layer's mean shift is negative from the blank and positive from the stack with no layer, so the calculation doesn't show which way it moves a threshold.", "threshold_shift_of_all_cells_V": {"mean": -0.083, "standard_error": 0.065, "cells": 126, "mean_from_the_stack_with_no_layer": 0.122}, "r2SCAN": {"vacuum_step_hafnia_less_silica_eV": -1.446, "slab_gap_eV": 3.403, "highest_filled_state_shares": {"Si": 0.0, "O": 0.95, "Hf": 0.05, "Ti": 0.0}, "lowest_empty_state_shares": {"Si": 0.01, "O": 0.24, "Hf": 0.02, "Ti": 0.73}, "threshold_shift_V": 0.844, "largest_force_left_eV_per_angstrom": 0.081, "dopants": {"Ti": {"effective_coordination_number": 3.93, "oxygen_bond_angstrom": 1.815, "share_of_its_oxygens_on_Si": 0.8, "share_of_its_oxygens_on_Hf": 0.2}}, "Si_O_Si_bridges": 39, "oxygens_on_one_Si": 18, "O_O_bonds": 0}, "structure_from_the_learned_potentials": {"cell_angstrom": [10.5, 10.5, 28.0], "elements": "Si Si O O O O O Si O O Si O O O Si O O O Si O O Si Si O O O O Si O O O O Si O Si O Si O Si O O O O O Si O Si Si Si O O Si Si O O O O O O Si O O O O O Si O Si Si O Si O O O O Hf O Hf Hf Hf O O O O O O Hf Hf Hf O O O Hf Hf Hf O O O O O Hf O O O O Hf Hf O O Hf O Hf O O O Hf Hf O O O Hf Hf O O Hf O Hf Hf O Hf O Hf O O O O O O O O O O O O Ti O O O O Ti O O Ti O O Ti", "tags": "000111010100000011001001000110110001111011011111100000000101101100010110222122122112112112122112112122221111222212121212121111222122111111112222111111111111", "positions_angstrom": [[7.484, 8.54, 6.409], [7.099, 0.85, 6.398], [1.597, 6.34, 6.067], [7.136, 3.905, 16.869], [5.069, 5.49, 12.228], [0.286, 8.344, 12.225], [4.735, 9.194, 9.076], [4.56, 9.759, 13.845], [6.748, 2.186, 5.532], [0.474, 6.444, 14.377], [2.865, 2.581, 6.534], [6.34, 3.605, 7.642], [8.898, 7.745, 6.456], [1.711, 3.65, 6.098], [1.023, 4.974, 6.709], [5.766, 0.5, 7.298], [2.197, 4.361, 13.4], [7.908, 2.196, 14.395], [5.43, 6.338, 6.173], [4.28, 2.982, 5.894], [6.045, 3.055, 12.081], [6.027, 9.98, 8.548], [9.657, 0.68, 8.228], [6.453, 4.812, 10.022], [5.428, 6.012, 7.788], [2.886, 7.628, 8.024], [1.308, 4.886, 8.311], [2.232, 2.894, 14.103], [1.204, 6.436, 10.619], [9.919, 5.189, 6.517], [6.711, 0.005, 9.912], [8.358, 9.002, 11.676], [6.574, 5.019, 8.425], [10.076, 2.051, 9.022], [5.82, 3.424, 6.101], [9.877, 2.807, 11.61], [10.34, 5.895, 15.744], [1.239, 0.781, 11.901], [1.592, 7.79, 11.426], [6.456, 7.503, 5.743], [3.426, 1.305, 10.537], [9.915, 4.637, 9.88], [7.07, 8.876, 7.958], [2.624, 7.233, 12.568], [5.421, 4.272, 11.182], [4.126, 3.798, 10.317], [9.426, 8.963, 12.942], [2.852, 0.882, 12.007], [8.121, 10.28, 10.685], [3.097, 2.569, 8.134], [2.08, 8.963, 5.938], [1.762, 10.338, 6.768], [2.645, 7.499, 6.419], [8.332, 1.097, 7.418], [2.472, 10.2, 8.212], [7.482, 9.965, 5.598], [10.321, 6.966, 8.468], [2.388, 8.745, 10.379], [4.007, 6.961, 5.73], [0.46, 5.77, 9.38], [3.52, 10.038, 12.61], [2.395, 1.121, 6.014], [9.275, 10.223, 9.511], [1.598, 3.155, 10.274], [0.201, 0.15, 7.098], [9.241, 6.435, 7.346], [7.943, 5.784, 8.038], [10.477, 3.127, 10.164], [3.154, 8.936, 8.946], [8.067, 1.016, 11.768], [3.06, 2.712, 9.76], [5.884, 4.93, 5.445], [5.627, 4.128, 20.538], [5.629, 7.629, 20.532], [8.155, 0.635, 20.732], [0.25, 7.556, 18.37], [8.152, 7.633, 20.729], [4.37, 0.628, 22.115], [5.907, 0.697, 18.371], [9.62, 4.131, 22.127], [2.9, 7.625, 20.722], [1.676, 7.671, 16.839], [3.948, 7.824, 17.927], [0.38, 0.641, 20.534], [5.226, 8.278, 13.596], [9.651, 5.797, 18.629], [4.372, 4.126, 22.121], [8.218, 2.128, 16.376], [2.837, 9.383, 17.053], [5.66, 2.38, 22.495], [7.137, 0.42, 16.734], [0.376, 4.128, 20.544], [9.621, 7.632, 22.116], [7.49, 5.818, 16.329], [0.267, 4.249, 18.443], [3.221, 2.374, 22.55], [1.504, 9.396, 18.834], [1.586, 2.381, 18.82], [0.412, 9.383, 22.478], [5.744, 0.398, 13.671], [1.789, 9.379, 21.011], [0.378, 7.627, 20.534], [2.904, 0.631, 20.725], [3.222, 9.376, 22.536], [0.707, 2.344, 14.167], [0.204, 0.608, 18.154], [5.651, 4.064, 18.302], [6.849, 5.838, 18.919], [8.471, 5.886, 22.549], [9.624, 0.632, 22.119], [5.631, 0.638, 20.536], [1.785, 2.378, 21.024], [1.75, 5.945, 18.891], [5.66, 9.379, 22.483], [5.24, 5.819, 17.145], [7.037, 5.881, 21.021], [3.083, 2.172, 17.369], [8.152, 4.132, 20.741], [1.703, 0.608, 16.853], [3.222, 5.881, 22.547], [5.867, 7.547, 18.408], [7.039, 9.383, 21.019], [6.894, 2.373, 18.968], [7.073, 7.862, 16.791], [8.558, 9.206, 16.249], [9.685, 2.605, 17.832], [4.369, 7.626, 22.111], [1.784, 5.876, 21.023], [8.473, 9.382, 22.547], [3.095, 6.027, 17.206], [0.411, 5.883, 22.495], [7.036, 2.382, 21.026], [5.072, 2.324, 17.342], [9.577, 9.24, 18.067], [6.626, 9.363, 18.93], [3.798, 9.689, 15.288], [1.024, 5.091, 16.593], [3.973, 0.246, 18.053], [9.57, 7.158, 16.512], [9.572, 0.54, 16.363], [8.473, 2.381, 22.555], [5.66, 5.88, 22.487], [0.412, 2.378, 22.498], [2.901, 4.127, 20.738], [6.859, 1.691, 12.995], [9.117, 4.866, 15.58], [2.827, 2.925, 15.585], [9.787, 10.446, 13.462], [3.179, 2.026, 13.118], [2.136, 6.065, 13.838], [8.768, 8.443, 14.346], [6.519, 5.94, 14.635], [10.351, 1.514, 12.808], [3.55, 6.225, 15.028], [3.544, 4.173, 18.003], [5.102, 6.498, 13.761]]}, "structure_after_r2SCAN": {"cell_angstrom": [10.5, 10.5, 28.0], "elements": "Si Si O O O O O Si O O Si O O O Si O O O Si O O Si Si O O O O Si O O O O Si O Si O Si O Si O O O O O Si O Si Si Si O O Si Si O O O O O O Si O O O O O Si O Si Si O Si O O O O Hf O Hf Hf Hf O O O O O O Hf Hf Hf O O O Hf Hf Hf O O O O O Hf O O O O Hf Hf O O Hf O Hf O O O Hf Hf O O O Hf Hf O O Hf O Hf Hf O Hf O Hf O O O O O O O O O O O O Ti O O O O Ti O O Ti O O Ti", "tags": "000111010100000011001001000110110001111011011111100000000101101100010110222122122112112112122112112122221111222212121212121111222122111111112222111111111111", "positions_angstrom": [[7.484, 8.54, 6.409], [7.099, 0.85, 6.398], [1.597, 6.34, 6.067], [7.876, 3.919, 16.545], [5.141, 5.434, 12.21], [0.45, 8.301, 12.149], [4.735, 9.194, 9.076], [5.104, 9.632, 13.527], [6.748, 2.186, 5.532], [1.335, 6.304, 14.02], [2.865, 2.581, 6.534], [6.34, 3.605, 7.642], [8.898, 7.745, 6.456], [1.711, 3.65, 6.098], [1.023, 4.974, 6.709], [5.766, 0.5, 7.298], [2.691, 4.12, 12.997], [8.368, 2.164, 14.268], [5.43, 6.338, 6.173], [4.28, 2.982, 5.894], [6.265, 3.07, 12.059], [6.027, 9.98, 8.548], [9.657, 0.68, 8.228], [6.516, 4.826, 10.02], [5.428, 6.012, 7.788], [2.886, 7.628, 8.024], [1.308, 4.886, 8.311], [2.752, 2.757, 13.869], [1.287, 6.39, 10.573], [9.919, 5.189, 6.517], [6.747, -0.025, 9.903], [8.468, 8.968, 11.59], [6.574, 5.019, 8.425], [10.076, 2.051, 9.022], [5.82, 3.424, 6.101], [10.158, 2.631, 11.684], [11.124, 5.767, 15.345], [1.599, 0.532, 11.963], [1.717, 7.744, 11.339], [6.456, 7.503, 5.743], [3.589, 1.205, 10.374], [9.993, 4.575, 9.972], [7.07, 8.876, 7.958], [2.974, 7.261, 12.233], [5.533, 4.207, 11.167], [4.235, 3.716, 10.328], [9.582, 8.888, 12.798], [3.22, 0.661, 11.858], [8.186, 10.239, 10.612], [3.097, 2.569, 8.134], [2.08, 8.963, 5.938], [1.762, 10.338, 6.768], [2.645, 7.499, 6.419], [8.332, 1.097, 7.418], [2.472, 10.2, 8.212], [7.482, 9.965, 5.598], [10.321, 6.966, 8.468], [2.347, 8.816, 10.323], [4.007, 6.961, 5.73], [0.458, 5.746, 9.383], [4.078, 9.86, 12.272], [2.395, 1.121, 6.014], [9.322, 10.153, 9.44], [1.703, 3.071, 10.262], [0.201, 0.15, 7.098], [9.241, 6.435, 7.346], [7.943, 5.784, 8.038], [10.585, 3.059, 10.193], [3.154, 8.936, 8.946], [8.235, 1.026, 11.597], [3.16, 2.652, 9.741], [5.884, 4.93, 5.445], [6.337, 4.01, 20.14], [6.339, 7.51, 20.134], [8.864, 0.517, 20.335], [0.918, 7.445, 17.978], [8.862, 7.515, 20.332], [5.08, 0.51, 21.718], [6.544, 0.547, 18.01], [10.33, 4.013, 21.73], [3.61, 7.507, 20.325], [2.351, 7.545, 16.488], [4.635, 7.752, 17.533], [1.09, 0.523, 20.136], [5.851, 8.188, 13.324], [10.321, 5.678, 18.215], [5.082, 4.008, 21.723], [8.754, 2.05, 16.245], [3.462, 9.268, 16.721], [6.37, 2.262, 22.098], [7.736, 0.23, 16.371], [1.086, 4.01, 20.147], [10.33, 7.513, 21.718], [8.348, 5.771, 15.955], [0.96, 4.143, 18.064], [3.931, 2.256, 22.152], [2.182, 9.292, 18.458], [2.295, 2.275, 18.44], [1.122, 9.265, 22.081], [6.212, 0.336, 13.489], [2.499, 9.261, 20.613], [1.088, 7.509, 20.136], [3.614, 0.513, 20.327], [3.932, 9.258, 22.139], [1.235, 2.217, 14.102], [0.89, 0.544, 17.796], [6.342, 3.996, 17.905], [7.54, 5.728, 18.538], [9.181, 5.768, 22.151], [10.334, 0.514, 21.721], [6.341, 0.52, 20.138], [2.495, 2.26, 20.626], [2.44, 5.836, 18.517], [6.37, 9.261, 22.085], [5.883, 5.733, 16.797], [7.746, 5.763, 20.623], [3.792, 2.079, 16.997], [8.862, 4.014, 20.344], [2.362, 0.532, 16.476], [3.932, 5.763, 22.149], [6.543, 7.422, 18.027], [7.749, 9.265, 20.622], [7.662, 2.202, 18.497], [7.807, 7.734, 16.489], [9.152, 9.212, 15.935], [10.354, 2.523, 17.564], [5.079, 7.508, 21.713], [2.494, 5.758, 20.626], [9.183, 9.264, 22.15], [3.769, 5.921, 16.848], [1.121, 5.765, 22.097], [7.746, 2.264, 20.628], [5.806, 2.226, 16.931], [10.266, 9.131, 17.684], [7.313, 9.246, 18.552], [4.328, 9.545, 14.94], [1.752, 4.949, 16.243], [4.626, 0.165, 17.666], [10.33, 7.015, 16.109], [10.177, 0.528, 16.104], [9.183, 2.263, 22.157], [6.37, 5.762, 22.09], [1.122, 2.26, 22.1], [3.611, 4.009, 20.34], [7.223, 1.736, 12.917], [9.884, 4.77, 15.127], [3.493, 2.931, 15.272], [9.889, 10.366, 13.417], [3.641, 1.751, 12.979], [2.928, 5.859, 13.345], [9.066, 8.189, 14.149], [7.274, 5.786, 14.29], [10.757, 1.371, 12.842], [4.201, 6.118, 14.71], [4.257, 4.052, 17.66], [5.787, 6.422, 13.641]]}, "run_times": ["melt and quench of 2 cells with the learned potential PET-MAD, 64 runs (156 atoms): 2,020 to 5,730 s each on 4 vCPUs (AMD EPYC, Intel Xeon).", "r²SCAN relaxation, 128 runs (156 atoms): 102 to 724 s each on 16 vCPUs (AMD EPYC, Intel Xeon).", "HSE06 single point, 4 runs (156 atoms): 364 to 575 s each on 16 vCPUs (AMD EPYC)."]}